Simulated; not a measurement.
{"formula": "CaF2", "space_group": "Pnma", "property": "point defect", "of": {"defect": "Y on Ca's site"}, "method": {"name": "HSE06 supercell at one k-point, with the atoms held where r²SCAN left them after a search in PBEsol, and corrected for its size", "program": "VASP 6.6.1, with our DFT code for the band gap and the permittivities, and pydefect 0.10.1 for the correction", "known_error": "Twenty donors' levels were 0.13 eV from measured ones on average, but the eight deeper than 0.1 eV were 0.3 off and the worst 1.2."}, "notes": ["Charges from +1 to −3 were calculated, in a supercell of 72 atoms whose images lie 9.8 Å apart. There, at one mean-value k-point, away from Γ, VASP relaxed 21 defect structures with PBEsol, and then, with r²SCAN, the best at each charge that the defect held. A relaxation stops, often at its first step in the second functional, once it is predicted to gain under 4 meV more in the first or 8 meV in the second, and that gain is counted. One that runs out of steps may have up to 50 meV left. The size correction (after Kumagai and Oba) uses a static permittivity of 10.0 to 11.6 by axis.", "Only the nearest neighbours are listed, so longer bonds may be left out.", "The remaining notes are on the crystal's structure and ground state.", "A real form can lie above another if it is made at high pressure or temperature. DFT can also misrank two forms, as r²SCAN puts rutile above anatase, and hcp Co above bcc.", "The gap of a halide in r²SCAN is typically 25 to 35% too narrow, by our tests."], "caution": "Some of these results are doubtful; see the notes after them.", "structure": {"cell": {"a": 5.927, "b": 3.563, "c": 6.972}, "sites": [["Ca", "4c", 0.2492, 0.25, 0.111], ["F", "4c", 0.3573, 0.25, 0.426], ["F", "4c", 0.479, 0.25, 0.8355]], "relaxed_in": "r²SCAN", "starting_structure": "a calculated one from the Materials Project"}, "values": {"host_band_gap_eV": 10.02, "stable_charges": [1, 0, -1], "transition_levels": [{"charges": "+1/0", "above_valence_band_eV": 9.33, "below_conduction_band_eV": 0.69}, {"charges": "0/-1", "above_valence_band_eV": 9.49, "below_conduction_band_eV": 0.53}]}, "ground_state": {"method": "r²SCAN", "program": "our DFT code", "energy_above_hull_meV_per_atom": 35, "magnetic_order": "none"}, "notes_on_the_results": {"notes": ["VASP then ran HSE06 on five of the defect's structures and on the perfect cell, with the atoms held. Those are the states that were stable in r²SCAN or might become so, and the hybrid hasn't tested any other charge. The valence-band top is the perfect cell's highest level, moved by r²SCAN's step from its k-point to the true top, and the gap of 10.0 eV is HSE06's by our DFT code.", "As the Fermi level rises through the gap, the defect's charge goes from +1 to 0, then −1. (+1/0) lies 9.33 eV above the valence-band top and 0.69 eV below the conduction-band bottom. (0/−1) lies 9.49 eV above the valence-band top and 0.53 eV below the conduction-band bottom.", "Counting from the valence-band top, the study from r²SCAN's energies, in the same gap, has (+1/0) at 9.17 eV; (0/−1) at 9.44 eV; (−1/−2) at 9.83 eV.", "At a charge of +1, it has 9 F at 2.25 to 2.49 Å, where Ca had 9 F at 2.29 to 2.73 Å. At a charge of 0, with one unpaired electron and 79% of the atoms' spin on one Y, it has 8 F at 2.24 to 2.65 Å, where Ca had 9 F at 2.29 to 2.73 Å (of which 1 F is now 2.73 Å away). At a charge of −1, it has 6 F at 2.22 to 2.41 Å, where Ca had 9 F at 2.29 to 2.73 Å (of which 3 F are now 3.05 to 3.16 Å away), and lies 0.4 Å off the site.", "The charge 0 is stable by only 0.08 eV, which is within this method's error, so it may not be stable at all. In the study in r²SCAN, the last electron at a charge of −1 is bound hardly more deeply, if at all, than one that traps itself in the perfect crystal, which gains 0.62 eV with its self-interaction avoided. So it may belong or pass to the host, and that charge may not be stable. HSE06 often makes so wide a gap too narrow, by a few tenths of an eV or, in the widest, by over 2 eV, so levels may lie further from one edge or both than is given, and one just inside the true gap may be missed.", "The remaining notes are on the crystal's structure and ground state.", "The crystal lies 35 meV per atom above another structure of this formula, a measured one (COD 2300449) in space group Fm-3m."]}, "run_times": {"this_property": ["Our DFT code, r²SCAN single point (12 atoms, 60 k-points): 6 s on 4 vCPUs (AMD EPYC).", "Our DFT code, HSE06 single point (12 atoms, 32 k-points): 14 s on 16 vCPUs (AMD EPYC).", "Our DFT code, r²SCAN single point with band energies (12 atoms, 160 k-points, bands at 4 k-points): 9 s on 4 vCPUs (AMD EPYC).", "Our DFT code, r²SCAN DFPT Γ-point phonons, permittivity and Born charges with their ground state (12 atoms, 60 k-points, further k-points of its own for the field's response): 15 s on 16 vCPUs (AMD EPYC).", "pydefect, finite-size charge corrections, 27 runs: 2 to 3 s each on 4 vCPUs, summing to 65 s.", "Its runs, timed or not, include those on the perfect crystal, and the semilocal search for the defect's structures."]}}